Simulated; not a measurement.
{"formula": "MgCo2Ge", "space_group": "Fm-3m", "property": "magnetocrystalline anisotropy and orbital moments", "method": {"name": "r²SCAN with spin–orbit coupling, in the projected form, by second variation, summed by tetrahedra", "program": "dft", "known_error": "On 20 ferromagnetic metals in our tests, given their measured structures and orders, it had the measured easy direction for 16 and the anisotropy constant within a factor of two for 10, but another order can reverse its sign. r²SCAN has no unique form for spins that can tilt. On 60 random magnets with small cells, in the DFT code but with smearing, older PAW data and coarser k-meshes, the spin–orbit part in its multicollinear form, which we trust less, differed from the projected form's by a median of 21%, and had the other sign for 6. In the projected form, second variation came within 10% of self-consistent runs for 56 of the 58 of those that had both."}, "notes": ["The anisotropy is for 0 K, and includes the dipolar energy. We haven't tested the orbital moments against measurements.", "The remaining notes are on the crystal's structure and ground state.", "r²SCAN puts the magnetic metals Cr, Fe and Co too low in energy beside many of their compounds, so one that has been made can seem unstable, most of all where that element is among its competing phases.", "r²SCAN can give a metal moments that are too large, or that the real one lacks, and can choose the wrong order."], "caution": "The crystal's structure or ground state is in some doubt; see the notes after the results.", "structure": {"cell": {"a": 5.798}, "sites": [["Mg", "4a", 0, 0, 0], ["Co", "8c", 0.25, 0.25, 0.25], ["Ge", "4b", 0.5, 0.5, 0.5]], "relaxed_in": "r²SCAN", "starting_structure": "a calculated one from the Alexandria database"}, "values": {"anisotropy_constant_MJ_per_m3": 0.34, "anisotropy_energy_meV_per_magnetic_atom": 0.052, "easy_axis": "c", "direction_is_clear_of_the_k_point_error": true, "orbital_moments_μB": {"spins along c": {"Co": 0.042}, "spins along a": {"Co": 0.046}}}, "ground_state": {"method": "r²SCAN", "program": "dft", "energy_above_hull_meV_per_atom": 130, "magnetic_order": "antiferromagnetic"}, "notes_on_the_results": {"notes": ["In the calculated order, spins are opposed in 2/3 of the Co–Co pairs at 2.90 Å and in 2/3 at 4.10 Å. The real crystal's pattern can be another.", "Spin–orbit coupling is added to the collinear state by second variation. In r²SCAN the spin moments within atomic spheres are Co ±0.94 μB.", "The easy axis is c. Spins at right angles to it, along a, cost 0.052 meV per magnetic atom more, so K = 0.342 MJ/m³, to within about 0.007 from the k-points and how they are summed. The order has less symmetry than the crystal, and this is for the domain whose spins are reversed by the shortest step along [011] and kept by that along [110].", "In meV per magnetic atom, the energy along a less that along c is made of +0.046 from spin–orbit coupling in second variation with smearing, +0.000 from removing the smearing and +0.006 from the dipolar fields between the atoms (without a sample's shape). Half the change in each element's spin–orbit energy is Mg +0.000, Co +0.048, Ge −0.002. That splits what two elements cause together equally between them, and would add up to the first part if second order were exact.", "Orbital moments are means over a site's atoms, projected on orthogonalised (Löwdin) atomic orbitals, in second variation, and positive where parallel to the atom's spin.", "The dipolar part is summed over the spin density of the run without spin–orbit coupling. It leaves out each atom's field on itself, taking an atom to be all the points that lie nearest to it. With touching spheres as the atoms, it would be +0.005 meV per magnetic atom, in place of +0.006.", "In its projected form, r²SCAN sees the spin density only along the direction that is being tested, so a tilt of the spins away from that direction has no exchange field.", "The finest k-mesh has 4,536 points. The directions' energies are summed on it by tetrahedra, which have no smearing but converge more slowly with the k-mesh. The density, the spin and orbital moments and the elements' shares have a Gaussian smearing of 0.1 eV. The PAW data and the cutoff, of 561 eV, are the defaults of the DFT code.", "The remaining notes are on the crystal's structure and ground state.", "In its magnetic order, a distortion strains the crystal by up to 2.7%, which is averaged out in the structure that is given."]}, "run_times": {"this_property": ["r²SCAN single point (8 atoms, 567 k-points, spin-polarised): 29 s on 4 vCPUs (Intel Xeon).", "NumPy and SciPy, dipolar sum over the spin density: 6 s on 4 vCPUs (Intel Xeon).", "r²SCAN single point with force-theorem magnetic anisotropy, continued from the converged state (8 atoms, 567 k-points, 4,536-point k-mesh for the non-self-consistent bands, spin-polarised): 7.0 min on 4 vCPUs (Intel Xeon).", "Together these used 30 vCPU-minutes."]}}